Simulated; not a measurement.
{"formula": "MgTi2O5", "space_group": "Cmcm", "property": "the band gap in LAK, TASK, mTASK or HLE17, semilocal stand-ins for a hybrid", "method": {"name": "a meta-GGA made for gaps, starting from the crystal as relaxed in r²SCAN", "program": "VASP 6.6.1", "settings": {"functional": "HLE17"}, "run_in": "HLE17", "in_general": "Each meta-GGA is self-consistent on the ground state's structure and magnetic order, without spin–orbit coupling. In our tests against measured gaps, mean errors for s–p semiconductors and wide-gap insulators were: TASK +0.1 and −0.5 eV, mTASK +0.4 and +0.5, LAK −0.2 and −2.4, HLE17 −0.3 and −1.7, and r²SCAN −0.6 and −2.5. All were low for oxides with empty d shells, and TASK averaged −0.7 in oxides and fluorides. VASP gives the levels, and our own scripts find the band edges. Any check in GPAW calls Libxc through a wrapper of our own for LAK and HLE17, and makes some of its PAW files afresh.", "caveats": ["HLE17's authors scaled its exchange and correlation empirically, partly to match semiconductors' measured band gaps, and this crystal may have been among those used.", "Real samples have Mg and Ti partly exchanged. This is the fully ordered structure."]}, "values": {"band_gap_in_HLE17_in_eV": 2.96, "excess_of_the_least_direct_gap_over_the_band_gap_in_HLE17_in_eV": 0.04}, "structure": {"cell": {"a": 3.728, "b": 9.724, "c": 10.015}, "sites": [["Mg", "4c", 0, 0.196, 0.25], ["Ti", "8f", 0, 0.1328, 0.5672], ["O", "4c", 0, 0.7833, 0.25], ["O", "8f", 0, 0.0465, 0.113], ["O", "8f", 0, 0.3137, 0.0623]], "relaxed_in": "r²SCAN", "starting_structure": "a calculated one from the Materials Project"}, "notes_on_the_results": {"notes": ["Band gap in HLE17, by VASP, on the structure that r²SCAN gave: 2.96 eV, indirect, from Γ to the zone-boundary point k = (0, 1, 0). The least direct gap is 3.00 eV, at Γ. Here k is in the reciprocal axes of the conventional cell.", "Band gap in r²SCAN itself, by our DFT code in the ground state: 3.26 eV, indirect, from Γ to the zone-boundary point k = (0, 1, 0)."]}, "run_times": {"this_calculation": ["VASP, HLE17 ground state and band-edge search (16 atoms, 48 k-points): 9.9 min on 16 vCPUs (AMD EPYC)."]}}